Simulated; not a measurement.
{"formula": "LaRh3Ge2", "space_group": "Imma", "property": "optical response and colour of a metal", "method": {"name": "r²SCAN", "program": "our DFT code", "known_error": "In our tests on 21 metals, its reflectance near 633 nm missed the measured one by 4 percentage points in the median, but by 19 to 28 in copper, TiN and AuAl₂, and in an earlier test by 38 in VN."}, "notes": ["The spectrum is that of independent particles, without local fields or spin–orbit coupling. The free electrons' damping isn't calculated, but taken as 0.1 eV. The transitions between bands are smeared by 0.1 eV, and their lifetimes, which would smooth peaks and dips, are left out.", "A reflectance is a flat surface's at normal incidence, and the colour is that of its mirror reflection in daylight. They and ε are means over polarisations. The film is free-standing and has that mean ε, and the sunlight is AM1.5G. The sphere is far smaller than the wavelength, and a value for a range is a mean over photon energy.", "r²SCAN misplaces the f levels of La, so the transitions from or to them are unreliable.", "The lowest plasmon is taken as the first energy at which ε₁ rises through zero with an ε₂ under 2, or under 5 if that zero is sharp. The strongest peak of energy loss can lie far higher. Over 8 eV ε₁ often grazes zero, so the plasmon can be many eV wide, and another zero could have counted. Its energy hasn't been tested against measurement."], "structure": {"cell": {"a": 7.401, "b": 9.885, "c": 5.707}, "sites": [["La", "4e", 0, 0.25, 0.7078], ["Rh", "4c", 0.25, 0.25, 0.25], ["Rh", "8f", 0.2809, 0, 0], ["Ge", "8h", 0, 0.0805, 0.2036]], "relaxed_in": "r²SCAN", "starting_structure": "a guess, made by putting other elements into another crystal's structure, and relaxing or resizing it with learned potentials"}, "values": {"unscreened_plasma_energy_of_free_electrons_eV": 2.45, "least_unscreened_plasma_energy_over_polarisations_eV": 1.81, "polarisation_of_plasmon_and_onset": "along a", "lowest_plasmon_eV": 14.44, "interband_onset_eV": null, "reflectance_percent": {"450 nm": 44, "550 nm": 54, "633 nm": 56, "650 nm": 56}, "permittivity_at_633_nm": {"ε1": 1.0, "ε2": 22}, "interband_ε2": {"0.5 eV": 55, "0.75 eV": 45, "1 eV": 31, "1.25 eV": 31, "1.5 eV": 30, "2 eV": 21, "3 eV": 12, "5 eV": 8.7}, "colour_CIELAB": {"L*": 78, "a*": 0, "b*": 9, "C*": 9}, "sunlight_absorbed_by_an_opaque_piece_percent": 46, "daylight_through_a_10_nm_film_percent": 25, "width_of_hyperbolic_range_eV": 0.0, "absorption_of_a_small_sphere_in_water_um2_per_um3": {"400 to 700 nm": 16, "700 to 1350 nm": 4.3}, "mean_interband_ε2_from_800_to_2500_nm": 38}, "ground_state": {"method": "r²SCAN", "program": "our DFT code", "energy_above_hull_meV_per_atom": 0, "magnetic_order": "none"}, "notes_on_the_results": {"notes": ["The free electrons' plasma energy is 2.45 eV (3.1 along a, 2.2 along b and 1.8 along c). The plasmon is given for light polarised along a, where the crystal conducts best. That polarisation's ε₁ first rises through zero at 0.33 eV, but with an ε₂ of 94 that is too damped to count as a plasmon. The lowest zero that is sharp, or has little loss, is the plasmon at 14.44 eV.", "Up to 8 eV, the mean ε₂ of the transitions between bands has a local peak of 59 at 0.6 eV. For light polarised along a, the ε₂ of the transitions between bands is already over 1 at 0.3 eV, the lowest energy that is looked at, so no onset is given. A clear window, in which it stays under 1 just above the plasmon, is looked for only where the plasmon lies under 5 eV.", "At 633 nm, by axis, ε is −8.8 + 22i along a, 2.8 + 22i along b and 9.1 + 22i along c. Depending on the polarisation, it reflects 64% along a, 53% along b and 51% along c, a contrast of 13 points.", "The absorption of a small sphere of it in water has no strong, clear peak between 0.5 and 5 eV, but rises to 48 μm² per μm³ by 5 eV. The sphere's plasmon needs ε₁ near −3.5 and a small ε₂.", "From 4.38 eV to 6.82 eV, ε₁ is negative for one polarisation and positive for another, and that is the widest of several such stretches. But to count as hyperbolic it has to be larger in size than ε₂ in both, and no such range is 0.05 eV wide. Within that stretch it comes nearest at 6.26 eV, where ε is −2.6 + 7.7i along a, 0.95 + 8.1i along b and 2.7 + 8.1i along c.", "The remaining notes are on the crystal's structure and ground state.", "An estimate puts this formula's other structure higher. It rests on a stored DFT result in ABINIT's r²SCAN, shifted by a fit to the scale of our DFT code's r²SCAN. Only the shift depends on a structure that a learned potential relaxed."]}, "run_times": {"this_property": ["Our DFT code, r²SCAN single point with independent-particle optics (12 atoms, 360 k-points, 207 bands, k·p interpolation between the k-points): 2.2 min on 4 vCPUs (AMD EPYC)."]}}